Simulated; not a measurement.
{"material": "amorphous Si₉₂B₈ oxynitride with 91% N", "nominal_atomic_percent": {"B": 3.41, "N": 52.23, "O": 5.17, "Si": 39.2}, "how_its_cells_were_made": "The learned potential PET-MAD-S 1.6 cooled 6 melts of about 102 atoms (starting temperature 4100 to 4300 K) at 110 to 120 K/ps, with its pressure corrected to DFT's, to 45% of their starting temperature, and then to 300 K in a few ps. VASP, in r²SCAN+rVV10 without spin, then relaxed each glass's atoms and volume at 0 K. Springs kept the hot anions from pairing. So fast a quench leaves more disorder than a real glass has, and the composition may really crystallise or unmix.", "cell": "Number 5 of 6. One cell's values scatter about the glass's.", "atoms_in_the_cell": {"B": 3, "N": 53, "O": 5, "Si": 40}, "structure": {"method": "A learned potential's quench, last relaxed in r²SCAN+rVV10 by our DFT code.", "cubic_cell_side_angstrom": 10.371, "positions_angstrom": {"B": [[4.58, 6.68, 8.16], [0.55, 8.29, 4.88], [2.39, 1.52, 1.71]], "N": [[1.39, 4.44, 6.37], [5.04, 2.85, 9.28], [0.88, 9.64, 5.35], [2.2, 2.92, 8.79], [8.16, 6.23, 4.54], [8.89, 0.63, 5.72], [2.78, 6.51, 4.91], [6.32, 4.68, 1.02], [5.81, 9.38, 7.26], [0.97, 1.41, 6.74], [0.1, 9.42, 0.89], [1.76, 2.79, 1.27], [8.85, 3.91, 0.03], [7.83, 3.61, 2.93], [8.75, 9.56, 9.05], [9.75, 3.27, 7.95], [2.05, 7.95, 10.23], [2.35, 0.53, 0.61], [3.73, 4.29, 0.49], [9.82, 0.63, 3.28], [8.18, 7.83, 6.96], [4.28, 7.86, 8.92], [4.29, 5.24, 8.28], [7.03, 0.95, 4.07], [4.39, 9.92, 4.77], [5.88, 2.03, 1.47], [3.02, 9.6, 7.26], [8.26, 3.36, 5.51], [2.73, 8.72, 2.51], [1.01, 2.3, 4.45], [6.69, 7.13, 2.2], [1.03, 9.47, 8.49], [1.76, 5.86, 2.26], [0.3, 7.25, 5.88], [4.87, 4.44, 5.72], [3.01, 1.16, 2.96], [1.09, 5.19, 10.22], [9.69, 6.79, 9.34], [1.98, 6.87, 7.93], [6.58, 8.43, 4.79], [9.23, 5.74, 1.66], [2.75, 3.93, 3.97], [5.32, 9.86, 2.48], [10.25, 4.78, 3.96], [5.92, 10.17, 9.94], [6.94, 4.19, 7.78], [5.58, 6.75, 7.02], [7.88, 0.21, 1.12], [6.14, 1.93, 6.59], [8.46, 8.93, 3.22], [7.67, 1.77, 9.03], [0.54, 7.65, 3.52], [10.33, 1.41, 9.8]], "O": [[9.2, 5.46, 6.85], [3.6, 1.96, 5.58], [6.93, 7.75, 9.25], [5.39, 2.78, 3.95], [4.61, 5.61, 3.15]], "Si": [[3.7, 9.98, 3.14], [2.59, 8.43, 8.58], [9.07, 6.78, 5.98], [5.73, 5.89, 2.05], [6.38, 2.6, 8.25], [7.49, 7.55, 3.57], [0.22, 0.92, 5.07], [10.29, 10.03, 9.61], [5.96, 9.82, 4.05], [8.57, 10.35, 4.17], [1.4, 10.17, 6.99], [0.1, 6.07, 2.83], [2.13, 4.54, 1.14], [1.15, 3.96, 4.7], [3.64, 3.91, 9.14], [1.82, 9.19, 1.02], [2.68, 2.24, 4.22], [8.59, 4.48, 4.24], [1.05, 3.0, 7.43], [3.8, 5.15, 4.52], [9.3, 9.96, 2.0], [9.16, 2.58, 9.37], [6.12, 0.29, 1.22], [1.13, 6.73, 9.42], [7.63, 1.75, 5.65], [4.4, 9.77, 6.43], [1.62, 6.23, 6.36], [8.03, 4.45, 1.44], [5.67, 8.8, 8.97], [5.58, 5.08, 7.13], [1.57, 1.92, 10.14], [7.62, 0.22, 9.76], [8.48, 7.89, 8.69], [9.77, 5.4, 0.03], [5.01, 2.76, 5.54], [2.2, 7.21, 3.29], [6.57, 8.04, 6.46], [6.61, 2.38, 3.0], [8.53, 4.07, 7.08], [5.25, 3.38, 0.56]]}}, "density": {"method": "The volume that VASP's r²SCAN+rVV10 gave after the learned potential's quench.", "known_error": "It was 4% from the measured density (root mean square) in 45 oxide glasses and dense films.", "g_per_cm3": 2.94}, "thermal_conductivity": {"method": "Calculated by the harmonic theory of Allen and Feldman, in r²SCAN+rVV10 without spin, by our plane-wave PAW DFT code. That relaxed the cell's atoms again at its volume, to 0.003 eV/Å, and found its force constants by perturbation theory, at 500 eV and Γ. They were interpolated to 4×4×4 wavevectors, with the long-ranged forces of the Born charges. A mode's diffusivity sums its couplings to the others by the heat flux, and we gave that sum's delta function a Gaussian's standard deviation of 1.9 meV, which is four spacings of the lower half of the modes. The modes have Bose–Einstein statistics, and the structure is frozen at every temperature. Anharmonicity, the long free paths of sound waves, any electrons' heat and a film's interfaces are left out.", "known_error": "It usually reads low, and it failed its check on films. For about 55 bulk oxide glasses at room temperature, it gave a median 0.8 of the measured value, and 0.65 to 1.1 for eight in ten. About a quarter of those were measured as diffusivities, which we multiplied by our own heat capacities. For 19 oxide and nitride films the median was 0.8 too, but that range was 0.5 to 1.6, and it predicted the changes between one laboratory's films no better than assuming none. In–Zn and In–Ga–Zn oxides read 0.45 to 0.75, and no oxide of Hf or Zr could be checked. Other temperatures are nearly unchecked, and the cold values can be much lower still, as Si₃N₄'s was at 100 K.", "cautions": ["Some of these results are doubtful; see the notes after them."], "at_300_k_w_per_m_k": 1.36, "along_x_y_and_z_at_300_k_w_per_m_k": [1.36, 1.39, 1.32], "by_temperature_w_per_m_k": {"100 K": 0.482, "150 K": 0.79, "200 K": 1.03, "250 K": 1.22, "300 K": 1.36, "400 K": 1.55, "500 K": 1.67, "600 K": 1.74}, "notes_on_the_results": {"cautions": ["In this cell, halving or doubling the Gaussian changes the value at 100 K by 17%."]}}, "dielectric_response": {"method": "Perturbation theory in r²SCAN+rVV10 by our DFT code, on a shifted 2×2×2 mesh, with the ions' part from the harmonic modes at Γ. One soft mode can dominate that part in a cell.", "known_error": "These weren't themselves checked against measurements. In 356 oxide cells both constants were a median 2% above those of a method in VASP, whose static constant erred by about 25% against measured oxides. That one was 1.6 to 1.8 times too high for five of nine films with much La or Zr, and only 0.4 to 0.6 of the four highest measured constants, those of Nb₂O₅, SrTa₂O₆, LaLuO₃ and a bismuth borate.", "electronic_dielectric_constant": 3.95, "static_dielectric_constant": 7.81, "mean_born_charges_e": {"B": 2.04, "N": -2.4, "O": -1.99, "Si": 3.27}}, "run_times": ["r²SCAN+rVV10 relaxation, perturbation theory with a field and Allen–Feldman sums in our DFT code (101 atoms): 383 s on 16 vCPUs (AMD EPYC)."]}